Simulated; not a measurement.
{"step": "Si2H6* → 2 SiH3*", "covered_by": "F*, 8 in the cell, or 7.1 a nm²", "face": "Mo(110)", "about": "Part of a network of reactions for the thermal atomic layer deposition of Mo on itself. The slab was cut from the crystal at rev-vdW-DF2's lattice (a = 3.149 Å), and is 6.7 Å thick, with its lowest 50% of atoms held. In rev-vdW-DF2's tests of this slab with Cl, CO and an adatom, a finer k-mesh than the energies' moved an energy of adsorption by up to 0.03 eV (1.5%), a wider cell (where the site was the same) by 0.02 eV (0.8%), and more held layers by 0.02 eV (0.9%), where the percentages are of those energies' mean size. ", "method": "Plane-wave PAW DFT in our DFT code. rev-vdW-DF2 made the structures and vibrations, from starts that learned potentials proposed, and r²SCAN+rVV10, optB88-vdW and RPBE are single points on those structures. optB88-vdW is close kin to rev-vdW-DF2, so their agreement shows little. RPBE has no dispersion, so it binds large fragments too weakly, to the slab and to each other. A star marks what is adsorbed. Energies are electronic, with no zero-point energy unless they say so. PET-MAD ran with D3 dispersion. The slab is Mo64, with its lowest 32 atoms held, in a cell of 1.12 nm² by 22.5 Å, with a dipole correction. Its k-mesh is 2×2 shifted for structures and 3×3 for energies, which are extrapolated from a Gaussian smearing of 0.2 eV. Each energy had a search for lower electronic states. rev-vdW-DF2's also tested for a magnet, and the other methods have spin only where it found one. In a bond or a structure the slab's atoms are marked (s) and the layer's (l), and z is from the slab's highest atom under the layer alone. Atoms count as bonded within 1.22 times the sum of their covalent radii plus 0.1 Å, and hollows of different stacking aren't told apart. Wavenumbers are with the slab held still, so by the reduced mass the stretch of a bond to one of its atoms is too low, by up to about half where that atom is much the lighter. The layer is held still too, so the stretch of a heavy atom's bond to one of its light atoms can be several times too low. The layer's copies are spectators, and whatever the equation names is added to them. Every structure has that same count, which stay whole on the slab but are arranged anew, and its energy is taken against the layer alone, as its own search arranged it, which needn't be the lowest way. What is added can squeeze the spectators into the rest of a small cell, which can cost more than on a wide face at this coverage. Only a metal atom that is added, bare or in a complex, may bond to spectators, and not if one of its ligands is their like. Any other bond to one counts as another species, and so as another step. Whether such a layer would form, or last at a process's temperature, isn't tested here. Each reactant and product is at its lowest found, in a cell of its own with the whole layer. But Si2H6* was sought by landing the free molecule, so a lower form may lie behind a barrier. A path may pass through such a form, and the values still count from the given one.", "the_layer_alone_in_rev-vdW-DF2": {"copies_by_their_bonds": {"F to 2 Mo": 8}}, "search": "The learned potential PET-MAD began 36 scans and 80 guesses with the bonds half made, tried tops in 48 further arrangements of the spectators, and refined the lowest. Another search began from a low pose of Si2H6* that DFT had relaxed. DFT tried only the lowest few paths, and a lower one may exist. Moves between sites, of the spectators too, are taken to be faster than the step.", "known_errors": ["Against 15 barriers of small molecules on Ru, Rh, Ir and NiAl, derived from measurements (three are those of functionals that match molecular beams, one of them RPBE), the mean absolute error was 0.41 eV (46% of the mean size) in rev-vdW-DF2, 0.50 (55%) in r²SCAN+rVV10, 0.35 (39%) in optB88-vdW and 0.16 (18%) in RPBE. On average rev-vdW-DF2 put the 7 from the gas 0.56 eV (77%) too low, the 5 splittings on the surface 0.29 eV (31%) too low and the 3 recombinations 0.28 eV (22%) too high. In rev-vdW-DF2, 29 differences between them of over 0.2 eV (0.87 on average) were 58% off, and 86% had the right sign. So rev-vdW-DF2 missed our pass mark (0.2 eV and 25%, with differences under 50% off and 85% right in sign). RPBE met it. Trends between faces are barely tested. No measured case had a halogen, a precursor or a large ligand, or was on Mo or a silicide.", "That check is of clean faces. Among spectators only two values were checked, water's binding among O on Ru and CO's barrier to burning among O on Rh (with 0.44 of a layer, against the measured 0.5), and the mean absolute error was 0.18 eV (20% of the mean size) in rev-vdW-DF2, 0.33 (37%) in r²SCAN+rVV10, 0.18 (21%) in optB88-vdW and 0.27 (30%) in RPBE. These are too few for a pass.", "A lower arrangement may exist. A fragment that is no step's reactant has seldom had such a start.", "Of 161 random states and tops on covered faces, a search twice as long from another seed found one lower by over 0.1 eV for 29 (18%), by 1.12 eV at most, and only a higher one for 25. It found one for 1 of the 2 that had none.", "In 14 random cases with no spin in the narrower cells, VASP's r²SCAN+rVV10 gave the saddles' heights over their two ends within 0.008 eV of this program's on average (1.0% of their mean size), and 0.04 eV at worst."], "outcome": "On the lowest proposed path DFT found no saddle, and its products relaxed straight back to the reactants. The path may rise further, so the barrier is a lower bound for it. The top is no stationary point: DFT relaxed it with its reacting coordinates held where PET-MAD's path was highest, and with springs on any other bond within the adsorbate that was about to part.", "top_above_the_reactants_eV": {"covered": {"rev-vdW-DF2": 0.31, "r²SCAN+rVV10": 0.41, "optB88-vdW": 0.28, "RPBE": 0.34, "range": "0.13 eV, 39% of their mean size (0.13 eV without RPBE)"}}, "top_above_the_free_molecule_eV": {"covered": {"rev-vdW-DF2": -3.24, "r²SCAN+rVV10": -3.98, "optB88-vdW": -2.85, "RPBE": -1.83, "range": "2.15 eV, 72% of their mean size (1.13 eV without RPBE)", "signs": "agree"}}, "top_above_the_products_eV": {"covered": {"rev-vdW-DF2": 0.05, "r²SCAN+rVV10": 0.4, "optB88-vdW": 0.01, "RPBE": -0.14, "range": "0.54 eV, 360% of their mean size (0.39 eV without RPBE)"}}, "entrance": "PET-MAD pressed the molecule through the layer onto the slab and lifted it off in several ways, and DFT relaxed only the highest point of the lowest one or two, with the height of its centre held and springs that keep its bonds from stretching far, which can raise it. A point whose layer then moved by over 0.8 Å is passed over, so the easiest way in may be lower. It lay 3.3 Å from the slab, and at -0.27 eV against the free molecule in rev-vdW-DF2. So no clear barrier over the gas was seen, but the potential may hide one further in.", "rates": {"about": "By transition-state theory, at kT/h over the highest in free energy of the top and the two sides, with no tunnelling, diffusion or count of equivalent paths. Where two fragments meet, a constant is per site, and is to be multiplied by both coverages. The adsorbate's atoms vibrate harmonically on a rigid slab, with imaginary modes and those under 50 cm⁻¹ raised to that, which understates the entropy of what is loosely bound. They leave out the layer's own vibrations and the entropy of its arrangements.", "°C": [200, 300, 400], "forward": {"rev-vdW-DF2_zero_point_change_to_the_top_eV": -0.01, "rev-vdW-DF2_prefactor_over_the_top_at_300_°C_per_s": "5.1e+12", "log10_rate_constant_per_s": {"rev-vdW-DF2": [9.4, 10.0, 10.4], "r²SCAN+rVV10": [8.3, 9.1, 9.7], "optB88-vdW": [9.7, 10.3, 10.7], "RPBE": [8.1, 9.0, 9.7], "range": [1.6, 1.3, 1.0], "range_without_RPBE": [1.4, 1.2, 1.0]}}, "backward": {"rev-vdW-DF2_zero_point_change_to_the_top_eV": 0.01, "rev-vdW-DF2_prefactor_over_the_top_at_300_°C_per_s": "4.6e+12", "log10_rate_constant_per_s": {"rev-vdW-DF2": [11.9, 12.1, 12.2], "r²SCAN+rVV10": [8.2, 9.0, 9.5], "optB88-vdW": [12.4, 12.4, 12.5], "RPBE": [13.0, 13.1, 13.1], "range": [4.8, 4.1, 3.6], "range_without_RPBE": [4.2, 3.4, 3.0]}}, "from_the_gas": {"about": "Of an ideal gas that is trapped at every collision, and then either leaves or takes this step, on 15 sites a nm². It assumes a free way to where the path begins, which may be a ready hole in the layer, so the real chance may be orders of magnitude lower.", "collisions_per_site_and_s_at_10_Pa": [10000.0, 9300.0, 8600.0], "log10_chance_per_collision_if_the_way_in_is_free": {"rev-vdW-DF2": [0.0, 0.0, 0.0], "r²SCAN+rVV10": [0.0, 0.0, 0.0], "optB88-vdW": [0.0, 0.0, 0.0], "RPBE": [0.0, 0.0, 0.0], "range": [0.0, 0.0, 0.0], "range_without_RPBE": [0.0, 0.0, 0.0]}}}, "in_rev-vdW-DF2": {"apart": {"Si2H6*": "Si to 3 Mo (×2); H to 1 Mo (×4)", "SiH3*": "Si to 3 Mo; H to 1 Mo (×2)"}, "along_the_path": {"before": {"eV_against_the_top_on_the_structures_mesh": -0.31, "parting_Si1–Si5_Å": 2.9, "bonded": "Si to 3 Mo (×2); H to 1 Mo (×4)"}, "top": {"eV_against_the_top_on_the_structures_mesh": 0.0, "parting_Si1–Si5_Å": 3.87, "bonded": "Si to 3 Mo (×2); H to 1 Mo (×4)"}}, "at_the_top": {"bonds_to_the_slab_Å": {"Si1–Mo(s)": [2.51, 2.54, 2.6], "H2–Mo(s)": [1.87], "H3–Mo(s)": [1.86], "Si5–Mo(s)": [2.47, 2.54, 2.64], "H6–Mo(s)": [1.82], "H7–Mo(s)": [1.83]}, "own_bonds_Å": {"Si1–H2": 1.67, "Si1–H3": 1.69, "Si1–H4": 1.49, "Si5–H6": 1.74, "Si5–H7": 1.72, "Si5–H8": 1.49}, "bader_charge_e": -0.78, "bader_charges_e": {"Si1": 1.31, "H2": -0.51, "H3": -0.54, "H4": -0.6, "Si5": 1.15, "H6": -0.49, "H7": -0.5, "H8": -0.6}, "work_function_eV": {"the_layer_alone": 5.54, "with_it": 5.18}, "wavenumbers_cm-1": "81 183 193 222 312 329 345 419 426 447 486 585 633 643 983 1110 1170 1215 1435 1452 1533 1553 2141 2163", "to_the_nearest_spectators_Å": ["H7–F(l) 2.71", "H2–F(l) 2.84", "H3–F(l) 3.38"], "structure_Å": "Si1 0.00 0.00 1.86; H2 1.44 -0.82 1.71; H3 0.48 1.62 1.82; H4 -0.12 -0.06 3.35; Si5 -3.81 0.66 1.86; H6 -4.18 -1.03 1.79; H7 -2.56 1.85 1.80; H8 -3.91 0.72 3.34; Mo(s) -1.48 -0.83 -0.02; Mo(s) 1.24 -0.84 -0.15; Mo(s) 0.26 1.76 -0.03; Mo(s) -4.23 -0.88 -0.03; Mo(s) -5.17 1.73 -0.13; Mo(s) -2.46 1.72 -0.02; F(l) -1.88 4.46 1.68; F(l) 3.67 -2.57 1.49; F(l) 3.29 3.47 1.50"}}, "notes": ["Where a top lies below the reactants or the products, the barrier is only the rise to the higher of those."], "doubts": ["Some of these results are doubtful; see the notes after them."], "notes_on_the_results": {"doubts": ["In rev-vdW-DF2 1 of 6 starts of Si2H6* didn't stay as they were. The lowest of those became SiH2SiH2* + 2 H*, 0.19 eV below the given state, which may be short-lived.", "On PET-MAD 37 of 56 starts of Si2H6* broke up, so it may split where it reaches the slab, as most of those starts put it in a ready hole in the layer. Its state is only the lowest that stayed whole.", "In rev-vdW-DF2 1 of 4 starts of SiH3* didn't stay as they were. The lowest of those became SiH2* + H*, 0.25 eV below the given state, which may be short-lived.", "Another path has a saddle in rev-vdW-DF2, at +1.06 eV from this top."]}, "run_times": ["a search for a fragment's layers with the learned potential PET-MAD (90 atoms): 5,253 s on 16 vCPUs (AMD EPYC).", "anneals by molecular dynamics, and relaxations with a learned potential, and not DFT (72 atoms): 98 s on one shared H100.", "relaxations with a learned potential, and not DFT (72 atoms): 1 s on one shared H100.", "rev-vdW-DF2 relaxation of a slab in our DFT code, 5 runs (72 atoms): 40 to 71 s each on 16 vCPUs (AMD EPYC, Intel Xeon).", "rev-vdW-DF2 single point on a slab in our DFT code, with a search for lower electronic states, 3 runs (72 to 80 atoms): 21 to 308 s each on 16 vCPUs (AMD EPYC).", "a search for a fragment's poses with the learned potential PET-MAD (72 atoms): 119 s on 16 vCPUs (AMD EPYC).", "a search for a fragment's poses among spectators with the learned potential PET-MAD (80 atoms): 776 s on 16 vCPUs (Intel Xeon).", "a search for a step's saddles with the learned potential PET-MAD, 2 runs (80 atoms): 1,803 to 3,407 s each on 16 vCPUs (AMD EPYC).", "rev-vdW-DF2 search for a saddle and its ends in our DFT code, with the learned potential PET-MAD choosing the steps, 2 runs (80 atoms): 627 to 2,979 s each on 16 vCPUs (AMD EPYC).", "r²SCAN+rVV10 single point on a slab in our DFT code, with a search for lower electronic states, 2 runs (72 to 80 atoms): 111 to 133 s each on 16 vCPUs (AMD EPYC).", "optB88-vdW single point on a slab in our DFT code, with a search for lower electronic states, 2 runs (72 to 80 atoms): 48 to 161 s each on 16 vCPUs (AMD EPYC, Intel Xeon).", "RPBE single point on a slab in our DFT code, with a search for lower electronic states, 2 runs (72 to 80 atoms): 32 to 78 s each on 16 vCPUs (AMD EPYC, Intel Xeon).", "rev-vdW-DF2 force constants of an adsorbate by finite differences in our DFT code, 2 runs (80 atoms): 304 to 322 s each on 16 vCPUs (AMD EPYC)."]}